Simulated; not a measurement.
{"formula": "TiCuAuAl", "space_group": "F-43m", "property": "Mössbauer parameters", "of": {"nucleus": "197Au"}, "method": {"name": "r²SCAN", "program": "dft", "known_error": "In our tests on ten salts, and no alloy, its splittings missed the measured ones by 0.4 mm/s on average, and by as much where they were small."}, "notes": ["The parameters are for atoms at rest. They are calculated with harder PAW data than usual. Velocities are for the γ ray of 77.3 keV.", "The line was fitted to shifts from −1.47 to +2.45 mm/s, so one outside that range may be further off.", "The values leave out spin–orbit coupling."], "values": {"sites": {"Au": {"isomer_shift_mm_per_s": null, "quadrupole_splitting_mm_per_s": 0}}}, "structure": {"cell": {"a": 6.219}, "sites": [["Ti", "4a", 0, 0, 0], ["Cu", "4c", 0.25, 0.25, 0.25], ["Au", "4d", 0.75, 0.75, 0.75], ["Al", "4b", 0.5, 0.5, 0.5]], "relaxed_in": "r²SCAN", "starting_structure": "a calculated one from the Open Quantum Materials Database"}, "ground_state": {"method": "r²SCAN", "program": "dft", "energy_above_hull_meV_per_atom": 46, "magnetic_order": "none"}, "notes_on_the_results": {"notes": ["At Au the isomer shift comes out as +4.78 mm/s.", "By Löwdin's projections, Au's d orbitals hold 9.53 electrons. These counts move charge from anions to cations, so they compare only between sites with like neighbours, and to about 0.03 electron.", "The isomer shift is against a source in Pt, from the density at the nucleus by a straight line that is fitted to the measured shifts of 12 sites. It misses those by nearly a fifth of their range, so the shift isn't given as a value."]}, "run_times": {"this_property": ["r²SCAN single point with electric field gradients, 2 runs (4 atoms, 800 eV cutoff): 29 s (19×19×19 k-mesh) and 61 s (26×26×26 k-mesh) on 4 vCPUs (AMD EPYC).", "r²SCAN single point (4 atoms, 15×15×15 k-mesh): 11 s on 4 vCPUs (AMD EPYC).", "Together these used 6.7 vCPU-minutes."]}}